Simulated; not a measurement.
{"formula": "Mg3P2", "space_group": "Ia-3", "property": "large polarons", "method": {"name": "r²SCAN, by Fröhlich's model and Feynman's solution of it, from the band masses, the Born charges and the vibrations at Γ", "program": "dft", "known_error": "In our tests on six simple semiconductors and halides, the electrons' coupling lay within 20% of the value that follows from measurements in five (listed by Devreese, arXiv:cond-mat/0004497) and was half of it in CuCl (whose measured phonon we took from memory), and holes, edges of d or f bands and compounds of Pb, Bi or Po weren't tested."}, "notes": ["Masses are in electron masses, at the polar phonons' energy from each band edge, and α is the Fröhlich coupling. The model leaves out short-range forces, which can trap a carrier whatever its α.", "The remaining notes are on the crystal's structure and ground state.", "The gap in r²SCAN is typically 20 to 30% too narrow, by our tests."], "structure": {"cell": {"a": 12.011}, "sites": [["Mg", "48e", 0.1038, 0.1362, 0.6299], ["P", "8a", 0, 0, 0], ["P", "24d", 0.2737, 0, 0.25]], "relaxed_in": "r²SCAN", "starting_structure": "a measured one from the Crystallography Open Database"}, "values": {"electron_frohlich_coupling": 0.633, "electron_polaron_binding_meV": 31, "electron_polaron_mass_m_e": 0.37, "hole_frohlich_coupling": 1.29, "hole_polaron_binding_meV": 64, "hole_polaron_mass_m_e": 2.0, "mean_longitudinal_polar_phonon_meV": 48}, "ground_state": {"method": "r²SCAN", "program": "dft", "energy_above_hull_meV_per_atom": 0, "magnetic_order": "none"}, "notes_on_the_results": {"notes": ["ε∞ is 6.41 and ε₀ is 11.0, and 1/ε∞ − 1/ε₀, as a mean over directions, is 0.0649. The longitudinal polar modes that screen most lie at about 51 meV.", "Electrons, at Γ: the conductivity mass is 0.33, and α uses ⟨√m⟩² = 0.33, over 2 bands. Summed over the polar modes, α is 0.63, and with a mean phonon of 48 meV the length √(ħ/2mω) is 15.4 Å. The polaron is bound by 30.9 meV, and its mass is 0.37.", "Holes, at Γ: the conductivity mass is 1.5, and α uses ⟨√m⟩² = 1.4, over 3 bands. Summed over the polar modes, α is 1.29, and with a mean phonon of 48 meV the length √(ħ/2mω) is 7.5 Å. The polaron is bound by 63.6 meV, and its mass is 2.0. By direction and band, the masses run from about 0.20 to 6.7 or more, so one mass stands for them only roughly."]}, "run_times": {"this_property": ["r²SCAN DFPT Γ-point phonons, permittivity and Born charges with their ground state (40 atoms, 3×3×3 k-mesh, further k-points of its own for the field's response): 2.4 min on 16 vCPUs (AMD EPYC).", "r²SCAN single point with band energies (40 atoms, 3×3×3 k-mesh, bands at 56 k-points): 27 s on 16 vCPUs (AMD EPYC).", "Together these used 46 vCPU-minutes."]}}